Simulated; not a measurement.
{"formula": "La3SnS6", "space_group": "Cmc2_1", "property": "Bader charges", "method": {"name": "r²SCAN+rVV10, with Bader's analysis of the density", "program": "our DFT code", "known_error": "In our tests on over 100 crystals, our DFT code's and VASP's mean charges of an element differed by 0.01 e in the median, and by about 0.3 e at most, in perchlorates, where our DFT code's match a calculation with all the electrons."}, "notes": ["Sites are numbered by element in the order of the structure's list, and are given only where an element's atoms differ by 0.05 e or more.", "A Bader charge is not an oxidation state: in a salt it's usually smaller, and in an alloy it also counts how the atoms share the space.", "Our own script averages the atoms' charges, and gives any maximum of the density on a bond between two like atoms of a non-metal or metalloid to those atoms.", "Electrons between the atoms, as in an electride, count as an atom's unless the density has a maximum there.", "The values leave out spin–orbit coupling."], "caution": "The crystal's structure or ground state is in some doubt; see the notes after the results.", "structure": {"cell": {"a": 11.147, "b": 13.753, "c": 6.921}, "sites": [["La", "4a", 0, 0.1007, 0], ["La", "8b", 0.1879, 0.3964, 0.0921], ["Sn", "4a", 0, 0.3336, 0.6041], ["S", "4a", 0, 0.2689, 0.2576], ["S", "4a", 0, 0.4905, 0.8484], ["S", "8b", 0.1602, 0.2438, 0.7861], ["S", "8b", 0.1627, 0.0256, 0.295]], "relaxed_in": "r²SCAN+rVV10", "starting_structure": "a calculated one from the Alexandria database"}, "values": {"mean_charges_e": {"La": 1.94, "Sn": 1.28, "S": -1.18}, "charges_of_unlike_sites_e": {"S1": -1.13, "S2": -1.17, "S3": -1.14, "S4": -1.25}, "mean_basin_volumes_Å3": {"La": 21.2, "Sn": 21.6, "S": 30.0}}, "ground_state": {"method": "r²SCAN+rVV10", "program": "our DFT code", "energy_above_hull_meV_per_atom": 76, "magnetic_order": "none"}, "notes_on_the_results": {"notes": ["The remaining notes are on the crystal's structure and ground state.", "The ground state's bands, in r²SCAN+rVV10, touch or overlap only slightly, and that functional can close a real gap."]}, "run_times": {"this_property": ["Our DFT code, r²SCAN+rVV10 single point with Bader charges (20 atoms, 180 k-points): 50 s on 16 vCPUs (AMD EPYC)."]}}